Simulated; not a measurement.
{"formula": "Ba2FeO4", "space_group": "I4/mmm", "property": "plasma frequency and Fermi velocity", "method": {"name": "r²SCAN+U (U = 2.5 eV on Fe)", "program": "The DFT code and BoltzTraP2 26.3.1", "known_error": "In our tests on 28 metals, its plasma frequencies missed the measured ones by 13% in the median and were mostly too high, most of all in the magnets Fe and FeSn, at 1.7 and 2.6 times the measured."}, "notes": ["BoltzTraP2 interpolated the bands from 525 irreducible k-points. The sums over the Fermi surface are at 300 K, without spin–orbit coupling. The plasma frequency is Drude's, unscreened. All electrons are taken to have one mean free path λ, which isn't calculated. Correlations that make electrons heavier are left out.", "These figures depend on the U, and this method can leave a real Mott insulator metallic.", "These are the figures of the magnetic order that is given, and can change much with that order.", "The remaining notes are on the crystal's structure and ground state.", "r²SCAN+U can choose the wrong magnetic order, or give one to a crystal that really has none."], "caution": "The crystal's structure or ground state is in some doubt; see the notes after the results.", "values": {"plasma_frequency_eV": 2.13, "rms_fermi_velocity_1e5_m_per_s": 5.56, "resistivity_times_mean_free_path_1e-16_ohm_m2": 61.6, "lowest_plasma_frequency_eV": 0.32, "highest_plasma_frequency_eV": 2.6, "resistivity_times_mean_free_path_along_best_axis_1e-16_ohm_m2": 41.5, "resistivity_times_mean_free_path_along_worst_axis_1e-16_ohm_m2": null, "spin_polarisation_of_current_percent": 100}, "structure": {"cell": {"a": 4.017, "c": 13.054}, "sites": [["Ba", "4e", 0, 0, 0.3578], ["Fe", "2a", 0, 0, 0], ["O", "4c", 0, 0.5, 0], ["O", "4e", 0, 0, 0.1467]], "relaxed_in": "r²SCAN+U (U = 2.5 eV on Fe)", "starting_structure": "a calculated one from the Alexandria database"}, "ground_state": {"method": "r²SCAN+U", "program": "dft", "energy_above_hull_meV_per_atom": 9, "magnetic_order": "ferromagnetic", "kind_of_order_is_decided_in_this_method": false}, "notes_on_the_results": {"notes": ["The plasma frequency is 2.60 eV in the ab plane and 0.32 along c, with a root mean square of 2.13.", "The resistivity times λ is 41.5 × 10⁻¹⁶ Ω m² in the ab plane and 2200 along c, with a harmonic mean of 61.6. A product of over 999 isn't given as a value, since it is only rough, and the k-mesh's noise can make it far too low.", "The mean plasma frequency is 2.13 eV for the majority spin and 0.00 eV for the minority spin, which add in squares. In these sums the two spins have 0.08 and 0.00 states per eV and atom. With one relaxation time, the current's spin polarisation is 100%, in favour of the majority spin.", "The remaining notes are on the crystal's structure and ground state.", "The crystal lies 9 meV per atom above another structure of this formula, one from our own calculations in space group Cmce.", "The magnetic order is undecided, since the lowest states are too close to rank with confidence.", "The Fe ions lie on a symmetry axis and, by a rough count from the net moment, may have their d level partly filled, and no run started from a Jahn–Teller distortion that alternates from ion to ion. So r²SCAN+U could have missed a gap that needs such a distortion, or an order of the orbitals or charges.", "The crystal comes out as a metal with its U, which suits insulators: a U favours moments, and an order of charges or orbitals that would open a gap can be missed."]}, "run_times": {"this_property": ["r²SCAN+U single point with band energies, 5 runs (7 atoms, 1,152 k-points, spin-polarised): from 16 s (bands at 87 k-points) to 25 s (bands at 180 k-points) on 16 vCPUs (AMD EPYC), summing to 97 s.", "BoltzTraP2, band interpolation and Boltzmann transport, 3 runs (7 atoms, 2 bands): from 3 s (87 irreducible k-points) to 5 s (525 irreducible k-points) on 4 vCPUs (AMD EPYC), summing to 11 s.", "Together these used 27 vCPU-minutes."]}}